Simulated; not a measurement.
{"formula": "Cs2CeAc2S6", "space_group": "C2/m", "property": "spin–orbit splittings at the band edges", "method": {"name": "r²SCAN with spin–orbit coupling", "program": "dft", "known_error": "In our tests on 11 semiconductors with no atom heavier than tellurium, r²SCAN's split-off energies were typically 5% under the measured ones (in Carrier and Wei, arXiv:cond-mat/0403409), while its gaps are usually too narrow, and its spin splittings have had only one test against measurement (Sakano et al., arXiv:1205.3005)."}, "notes": ["The bands, and so the gap, were made self-consistent with spin–orbit coupling, with no atom moved.", "The crystal has an inversion, which with time reversal keeps every level twofold, so no band's spins are split.", "Coordinates of k are in the reciprocal axes of the conventional cell.", "The remaining notes are on the crystal's structure and ground state.", "r²SCAN leaves the 4f electron of trivalent Ce at the Fermi level, which can make an insulator a metal. A partly filled 4f shell has several states in r²SCAN, and a calculation can end in one that is up to 0.1 eV per atom above the lowest.", "The gap in r²SCAN+rVV10 is typically 20 to 30% too narrow, by our tests."], "caution": "The crystal's structure or ground state is in some doubt; see the notes after the results.", "values": {"r²SCAN_gap_without_the_coupling_eV": 1.44, "r²SCAN_gap_with_the_coupling_eV": 1.36, "valence_top_at": "zone-boundary point k = (0, 1, 0)", "conduction_bottom_at": "Γ", "valence_spin_splitting_meV": 0, "valence_spin_splitting_coefficient_α_eV_Å": 0, "conduction_spin_splitting_meV": 0, "conduction_spin_splitting_coefficient_α_eV_Å": 0}, "structure": {"cell": {"a": 7.529, "b": 12.894, "c": 8.492, "beta": 107.24}, "sites": [["Cs", "4g", 0, 0.1705, 0], ["Ce", "2c", 0, 0, 0.5], ["Ac", "4h", 0, 0.3346, 0.5], ["S", "4i", 0.2433, 0, 0.3157], ["S", "8j", 0.2162, 0.1567, 0.6835]], "relaxed_in": "r²SCAN+rVV10", "starting_structure": "a calculated one from the Alexandria database"}, "ground_state": {"method": "r²SCAN+rVV10", "program": "dft", "energy_above_hull_meV_per_atom": 63, "magnetic_order": "none"}, "notes_on_the_results": {"notes": ["Without the coupling, the conduction edge at the zone-boundary point k = (0, 1, 0) has three levels within 203 meV. With it, the second pair of levels there lies 163 meV higher than the first, and the third 243 meV higher. The closest fit to one threefold level has a split-off energy of 115 meV. That doesn't count as a value, since they may be unrelated f levels of Ac or Ce.", "Without the coupling, the valence edge isn't a threefold level that lies clear of the other bands, so it gets no split-off energy.", "The remaining notes are on the crystal's structure and ground state.", "Its Ce comes out tetravalent, with no moment, which is doubtful in a compound without N, O, F or Cl: in our tests Ce was trivalent in all 30 such compounds that had a gap and a measured structure, though most of their formulas ask for that. So the real crystal, if it exists, may have moments on Ce, and then a narrower gap or none, whatever the method's usual error."]}, "run_times": {"this_property": ["r²SCAN single point, 2 runs (11 atoms): 15 s (3×3×3 k-mesh) and 67 s (100 k-points) on 4 vCPUs (Intel Xeon).", "r²SCAN single point with band energies (11 atoms, 3×3×3 k-mesh, bands at 77 k-points): 17 s on 16 vCPUs (Intel Xeon).", "r²SCAN single point with band energies (11 atoms, 3×3×3 k-mesh, bands at 30 k-points): 49 s on 4 vCPUs (Intel Xeon).", "r²SCAN+SOC single point with band energies (11 atoms, 3×3×3 k-mesh, with a search for the band edges over many further k-points): 4.8 min on 16 vCPUs (Intel Xeon).", "Together these used 90 vCPU-minutes."]}}